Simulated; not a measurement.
{"formula": "BaSr2O3", "space_group": "P-3m1", "property": "point defect", "of": {"defect": "Ba on Sr's site"}, "method": {"name": "DD-RSH-CAM supercell at one k-point, with the atoms held where r²SCAN left them after a search in PBEsol, and corrected for its size", "program": "VASP 6.6.1, with our DFT code for the band gap and the permittivities, and pydefect 0.10.1 for the correction", "known_error": "This sort of defect wasn't checked systematically, but donors' levels deeper than 0.1 eV were 0.4 eV from measured ones on average, and anion vacancies' 0.2 eV."}, "notes": ["Charges from +4 to −2 were calculated, in a supercell of 54 atoms whose images lie 11.2 Å apart. There, at one mean-value k-point, away from Γ, VASP relaxed 22 defect structures with PBEsol, and then, with r²SCAN, the best at each charge that the defect held. A relaxation stops, often at its first step in the second functional, once it is predicted to gain under 4 meV more in the first or 8 meV in the second, and that gain is counted. One that runs out of steps may have up to 50 meV left. The size correction (after Kumagai and Oba) uses a static permittivity of 23 to 25 by axis.", "Each charge's spin was chosen at a k-point that splits degenerate levels, and in PBEsol unless another came close there, so a higher one may be the true one. An electron that might trap itself beside it wasn't sought. Only the nearest neighbours are listed, so longer bonds may be left out.", "In our tests on nine oxides of Zn, Cd or main-group metals, DD-RSH-CAM's gap was always wider than the measured one, by 0.7 eV on average. So this gap may be too wide, and levels may lie nearer one edge or both than is given.", "The remaining notes are on the crystal's structure and ground state.", "The gap in r²SCAN is typically 20 to 30% too narrow, by our tests."], "caution": "Some of these results are doubtful; see the notes after them.", "values": {"host_band_gap_eV": 5.58, "stable_charges": null, "transition_levels": [{"charges": "+2/+1", "above_valence_band_eV": null, "below_conduction_band_eV": null}, {"charges": "+1/0", "above_valence_band_eV": null, "below_conduction_band_eV": null}]}, "structure": {"cell": {"a": 3.731, "c": 9.195}, "sites": [["Ba", "1a", 0, 0, 0], ["Sr", "2d", "1/3", "2/3", 0.3404], ["O", "1b", 0, 0, 0.5], ["O", "2d", "1/3", "2/3", 0.8189]], "relaxed_in": "r²SCAN", "starting_structure": "a calculated one from the Open Quantum Materials Database"}, "ground_state": {"method": "r²SCAN", "program": "our DFT code", "energy_above_hull_meV_per_atom": 20, "magnetic_order": "none"}, "notes_on_the_results": {"notes": ["VASP then ran DD-RSH-CAM on five of the defect's structures and on the perfect cell, with the atoms held. Those are the states that were stable in r²SCAN or might become so, and the hybrid hasn't tested any other charge. The valence-band top is the perfect cell's highest level, moved by r²SCAN's step from its k-point to the true top, and the gap of 5.6 eV is DD-RSH-CAM's by our DFT code. DD-RSH-CAM's share of exact exchange falls from 100% at short range to 27% at long range, which is the inverse of the crystal's electronic permittivity, and is half way between at 0.3 Å.", "The study in r²SCAN has these doubts. At a charge of +1, but for the move of the valence-band top to HSE06's, holes are bound hardly more deeply than in the perfect crystal, if at all, and may lie on the host. So that charge isn't counted. Whether a charge more positive than 0 is stable isn't known, since that turns on an energy that this method can't give. The hybrid ran only on its structures, so a level beside a charge of +1 isn't settled here either.", "A charge of +3 isn't counted, since its last carriers may belong to the host, and stay near the defect only in so small a cell. But it may be a real state of the defect.", "As the Fermi level rises through the gap, the defect's charge seems to go from +3 to +2, then +1, then 0. (+3/+2) isn't settled, and came out 0.53 eV above the valence-band top and 5.05 eV below the conduction-band bottom. (+2/+1) isn't settled, and came out 0.65 eV above the valence-band top and 4.93 eV below the conduction-band bottom. (+1/0) isn't settled, and came out 1.28 eV above the valence-band top and 4.30 eV below the conduction-band bottom. No negative state was found to be stable in the gap.", "Counting from the valence-band top, the study from r²SCAN's energies, in HSE06's gap of 4.2 eV, has (+1/0) at 0.67 eV. That puts (+1/0) 3.48 eV below HSE06's conduction-band bottom. Not all of that study's levels are settled.", "At a charge of 0, it has 6 O at 2.70 Å, where Sr had 6 O at 2.61 Å. At a charge of +1, with one unpaired electron and 75% of the atoms' spin on one O, it has 6 O at 2.59 to 2.71 Å, where Sr had 6 O at 2.61 Å. At a charge of +2, with two unpaired electrons and 76% of the atoms' spin on two O, it has 6 O at 2.68 Å, where Sr had 6 O at 2.61 Å. At a charge of +3, with three unpaired electrons and 77% of the atoms' spin on three O, it has 6 O at 2.66 Å, where Sr had 6 O at 2.61 Å.", "At a charge of +3, DD-RSH-CAM leaves a force of 1.8 eV/Å, net of any in the perfect cell, on an atom, so that state might gain up to some tenths of an eV by relaxing."]}, "run_times": {"this_property": ["Our DFT code, r²SCAN DFPT permittivity and Born charges with their ground state (6 atoms, 72 k-points, further k-points of its own for the field's response): 12 s on 4 vCPUs (Intel Xeon 6975P-C).", "Our DFT code, RPA@r²SCAN dielectric matrix at one q-point with its ground state (6 atoms, 9 k-points, 995 empty bands, 150 eV screening cutoff): 9 s on 16 vCPUs (Intel Xeon).", "Our DFT code, DD-RSH-CAM single point (6 atoms, 50 k-points): 9 s on 16 vCPUs (Intel Xeon).", "Our DFT code, DD-RSH-CAM's screened stand-in single point with band energies (6 atoms, 50 k-points, bands at 1 k-point): 16 s on 16 vCPUs (AMD EPYC).", "Our DFT code, r²SCAN single point (6 atoms, 72 k-points): 3 s on 4 vCPUs (Intel Xeon 6975P-C).", "Our DFT code, HSE06 single point with band energies (6 atoms, 50 k-points, bands at 1 k-point): 14 s on 16 vCPUs (AMD EPYC).", "Our DFT code, r²SCAN single point with band energies (6 atoms, 243 k-points, bands at 4 k-points): 5 s on 4 vCPUs (Intel Xeon 6975P-C).", "Our DFT code, r²SCAN DFPT Γ-point phonons, permittivity and Born charges with their ground state (6 atoms, 72 k-points, further k-points of its own for the field's response): 23 s on 4 vCPUs (Intel Xeon Platinum 8488C).", "pydefect, finite-size charge corrections, 29 runs: 2 to 4 s each on 4 vCPUs, summing to 69 s.", "Its runs, timed or not, include those on the perfect crystal, and the semilocal search for the defect's structures."]}}